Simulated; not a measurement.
{"formula": "Na2Si2O5", "space_group": "Pna2_1", "property": "electric field gradients and quadrupole couplings", "method": {"name": "r²SCAN", "program": "dft", "known_error": "In our tests on 74 crystals, 83 quadrupole couplings of various elements lay typically 10% from the measured ones, and within 25% four times in five, though small ones can be far off."}, "notes": ["The gradients are for atoms at rest. Vzz is the tensor's principal value of largest size. A coupling is the size of eQVzz/h, for the isotope's tabulated quadrupole moment Q (Stone, IAEA, INDC(NDS)-0833, 2021). A site's number counts its element's sites in the structure's order.", "The remaining notes are on the crystal's structure and ground state.", "The gap in r²SCAN is typically 20 to 30% too narrow, by our tests."], "caution": "Some of these results are doubtful; see the notes after them.", "structure": {"cell": {"a": 8.124, "b": 11.905, "c": 4.813}, "sites": [["Na", "4a", 0.0649, 0.2264, 0], ["Na", "4a", 0.1881, 0.6911, 0.0249], ["Si", "4a", 0.0525, 0.932, 0.9509], ["Si", "4a", 0.1084, 0.5256, 0.5682], ["O", "4a", 0.0285, 0.1858, 0.5158], ["O", "4a", 0.0285, 0.9618, 0.6193], ["O", "4a", 0.0571, 0.5139, 0.8981], ["O", "4a", 0.165, 0.6506, 0.5063], ["O", "4a", 0.249, 0.4293, 0.5112]], "relaxed_in": "r²SCAN", "starting_structure": "a measured one from the Crystallography Open Database"}, "values": {"sites": {"Na1": {"Vzz_1e21_V_per_m2": 1.57, "asymmetry": 0.7, "Vzz_axis": "at 76° to its shortest bond (to O)", "isotope": "23Na", "quadrupole_coupling_size_MHz": 3.94, "highest_NQR_line_MHz": 2.13}, "Na2": {"Vzz_1e21_V_per_m2": -1.32, "asymmetry": 0.88, "Vzz_axis": "at 21° to its shortest bond (to O)", "isotope": "23Na", "quadrupole_coupling_size_MHz": 3.33, "highest_NQR_line_MHz": 1.86}, "Si1": {"Vzz_1e21_V_per_m2": -3.77, "asymmetry": 0.11}, "Si2": {"Vzz_1e21_V_per_m2": -3.43, "asymmetry": 0.25}, "O1": {"Vzz_1e21_V_per_m2": 3.9, "asymmetry": 0.19, "isotope": "17O", "quadrupole_coupling_size_MHz": 2.42, "highest_NQR_line_MHz": 0.719}, "O2": {"Vzz_1e21_V_per_m2": 7.86, "asymmetry": 0.42, "isotope": "17O", "quadrupole_coupling_size_MHz": 4.86, "highest_NQR_line_MHz": 1.41}, "O3": {"Vzz_1e21_V_per_m2": 8.01, "asymmetry": 0.37, "isotope": "17O", "quadrupole_coupling_size_MHz": 4.96, "highest_NQR_line_MHz": 1.45}, "O4": {"Vzz_1e21_V_per_m2": 4.28, "asymmetry": 0.1, "isotope": "17O", "quadrupole_coupling_size_MHz": 2.65, "highest_NQR_line_MHz": 0.792}, "O5": {"Vzz_1e21_V_per_m2": 8.01, "asymmetry": 0.35, "isotope": "17O", "quadrupole_coupling_size_MHz": 4.96, "highest_NQR_line_MHz": 1.46}}}, "ground_state": {"method": "r²SCAN", "program": "dft", "energy_above_hull_meV_per_atom": 0, "magnetic_order": "none"}, "notes_on_the_results": {"notes": ["Where the asymmetry is near 1, Vzz's sign and axis say little."]}, "run_times": {"this_property": ["r²SCAN single point with electric field gradients (36 atoms, 96 k-points): 18 s on 16 vCPUs (AMD EPYC)."]}}